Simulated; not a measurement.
{"formula": "CsK2HgF6", "space_group": "P2_1/c", "property": "magnetic ordering temperature, exchange couplings and magnons", "method": {"name": "r²SCAN fit to collinear orders' energies, with a classical Monte Carlo", "program": "The DFT code and UppASD 6.0.2", "known_error": "Our tests had too few crystals with such spins to give its error."}, "notes": ["The couplings are from the energies of collinear orders, with the relaxed crystal held. 15 runs were made, in cells of up to 40 atoms. The k-meshes have 27 to 54 points.", "The Curie–Weiss temperature is much rougher than an ordering temperature, and can have the wrong sign where couplings compete.", "With the same couplings, quantum spins S would have mean-field and Curie–Weiss temperatures (S + 1)/S times as large as these classical ones.", "The values leave out spin–orbit coupling.", "The remaining notes are on the crystal's structure and ground state.", "r²SCAN can choose the wrong magnetic order, or give one to a crystal that really has none."], "caution": "Some of these results are doubtful; see the notes after them.", "structure": {"cell": {"a": 6.42, "b": 6.976, "c": 10.796, "beta": 123.05}, "sites": [["Cs", "2a", 0, 0, 0], ["K", "4e", 0.2058, 0.0343, 0.7263], ["Hg", "2d", 0.5, 0, 0.5], ["F", "4e", 0.2055, 0.1499, 0.4839], ["F", "4e", 0.1956, 0.7415, 0.8656], ["F", "4e", 0.4409, 0.1272, 0.3059]], "relaxed_in": "r²SCAN", "starting_structure": "a calculated one from the Alexandria database"}, "values": {"neel_temperature_K": null}, "ground_state": {"method": "r²SCAN", "program": "dft", "energy_above_hull_meV_per_atom": 31, "magnetic_order": "antiferromagnetic"}, "notes_on_the_results": {"notes": ["The fit is too poor for any of the figures below to be given as a value. Such a misfit comes from couplings of more than two spins, from orbitals that are filled differently in different orders, or from longer couplings than could be fitted.", "No d or f shell in it has a moment of over 0.25 μB, so the model takes the atoms with the largest moments for its spins. Such moments needn't act as rigid spins, so its temperatures may be far off.", "They are fitted to E = −Σ J e·e over pairs of unit vectors, so a positive J favours parallel spins. There are 5 couplings, out to 9.1 Å, which take in those of longer bonds. Of the couplings, 4 are too small to tell from none, and taken as none. The fit misses the energies by 0.45 meV per spin, where those energies span 1.4 meV per spin. The spins are Hg 1.0 μB, by the orders' net moments.", "The chief couplings in meV, each with the first atom's number of such neighbours and how their spins lie: Hg–Hg −0.32 (2 at 9.07 Å, opposed).", "All of one atom's couplings add up to: Hg +0.63 meV. In such a sum each counts as positive where it favours this order. In the model, parallel spins lie 0.63 meV per spin above this order, with the structure held.", "In the model this order is stable against every small turn, so no spiral, canting or other order lies lower.", "In a classical Monte Carlo (UppASD) it orders at 0.06 K, against 2.4 K in mean field. Its couplings of over a twentieth of the strongest join the spins only into chains. The Monte Carlo's figure then rests on what little holds the order together, and on the shape of the sample that was simulated, so it isn't given as a value. Whether and where the real crystal orders would also depend on quantum fluctuations and on the anisotropy, which is left out. The Curie–Weiss temperature is −2.4 K for these classical spins.", "Magnons, by UppASD's linear spin-wave theory without anisotropy: their band is 1.3 meV wide, and long waves travel at 1.7 km/s in the fastest direction. The long waves' speed in the slowest direction couldn't be settled. But the long waves depend too much on distant couplings for that to be given as a value.", "The remaining notes are on the crystal's structure and ground state.", "In r²SCAN, a gap as narrow as this crystal's is often half the real one, or less."]}, "run_times": {"this_property": ["r²SCAN single point, 15 runs (spin-polarised): from 15 s (20 atoms, 54 k-points) to 39 s (40 atoms, 36 k-points) on 16 vCPUs (Intel Xeon), summing to 6.7 min.", "UppASD, classical Heisenberg Monte Carlo temperature scan with the model's ground state and spin waves (4 spins and 4 couplings per cell, supercells of some thousands of spins): 19 s on 16 vCPUs (AMD EPYC).", "Together these used 1.9 vCPU-hours."]}}